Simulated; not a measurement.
{"formula": "La3CuSiS7", "space_group": "P6_3", "property": "effective masses", "method": {"name": "r²SCAN without spin–orbit coupling or phonons, as the bare bands' conductivity masses, averaged over each edge's carriers at 300 K", "program": "The DFT code and BoltzTraP2 26.3.1", "known_error": "We have no test on bands as narrow as its holes', whose masses depend strongly on the functional, and whose real carriers often hop as small polarons, while in our tests the electrons' masses of 12 semiconductors were 8% off HSE06's."}, "notes": ["A carrier's mass is the harmonic mean over directions.", "The distance to the next band is the least at one k-point, among the states within 0.1 eV of the edge.", "Coordinates of k are in the reciprocal axes of the conventional cell.", "The remaining notes are on the crystal's structure and ground state.", "r²SCAN puts Cu's and Ag's filled d levels too high, so such a compound's gap is typically 0.6 to 1.1 eV too narrow, and can close."], "values": {"electron_mass_mₑ": 1.1, "electron_masses_by_direction_mₑ": {"in the ab plane": 1.4, "along c": 0.71}, "electron_density_of_states_mass_mₑ": 1.6, "effective_density_of_conduction_states_at_300_K_per_cm3": 5.1e+19, "conduction_bottom_at": "K", "distance_to_the_next_conduction_band_eV": 0.47, "hole_mass_mₑ": 3.6, "hole_masses_by_direction_mₑ": {"in the ab plane": 2.8, "along c": 9.5}, "hole_density_of_states_mass_mₑ": 4.5, "effective_density_of_valence_states_at_300_K_per_cm3": 2.4e+20, "valence_top_at": "near k = (0, 0, 0.19)", "distance_to_the_next_valence_band_eV": 0.0}, "structure": {"cell": {"a": 10.358, "c": 5.851}, "sites": [["La", "6c", 0.1233, 0.3568, 0], ["Cu", "2a", 0, 0, 0.0223], ["Si", "2b", "1/3", "2/3", 0.4138], ["S", "2b", "1/3", "2/3", 0.7732], ["S", "6c", 0.0843, 0.2466, 0.5135], ["S", "6c", 0.1161, 0.5899, 0.2752]], "relaxed_in": "r²SCAN", "starting_structure": "a calculated one from the Materials Project"}, "ground_state": {"method": "r²SCAN", "program": "dft", "energy_above_hull_meV_per_atom": 0, "magnetic_order": "none"}, "run_times": {"this_property": ["r²SCAN single point with band energies, 5 runs (24 atoms, 36 k-points): from 15 s (bands at 16 k-points) to 2.0 min (bands at 320 k-points) on 16 vCPUs (AMD EPYC), summing to 5.8 min.", "r²SCAN single point with band energies, 2 runs (24 atoms, 36 k-points): 26 s (bands at 1 k-point) and 27 s (bands at 3 k-points) on 4 vCPUs (AMD EPYC).", "BoltzTraP2, band interpolation and Boltzmann transport (24 atoms, 7 bands, 213 irreducible k-points): 8 s on 4 vCPUs (AMD EPYC).", "Together these used 97 vCPU-minutes."]}}